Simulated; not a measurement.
{"formula": "Na5FeCl8", "space_group": "Cmmm", "property": "refractive index and optical absorption", "method": {"name": "r²SCAN+U+rVV10 by independent particles, moved to HSE06's gap, without excitons, local fields, phonons or spin–orbit coupling", "program": "dft", "known_error": "We have no test on magnets, and in our tests on 54 other crystals with direct gaps over 1.2 eV, it missed the refractive index measured below the gap by 3% on average."}, "notes": ["In a magnet one shift for all transitions is crude, and those within an ion's own shell, which colour many such crystals, are missing.", "The onsets share the error of HSE06's gap. In our tests on 44 magnetic insulators of 3d metals, HSE06 missed the measured gap, mostly an edge of absorption, by 0.7 eV on average, and was usually too wide.", "The remaining notes are on the crystal's structure and ground state.", "In our tests on five chlorides and bromides, the gap in r²SCAN with a U was up to 1.5 eV too narrow.", "r²SCAN+U+rVV10 can choose the wrong magnetic order, or give one to a crystal that really has none."], "caution": "Some of these results are doubtful; see the notes after them.", "values": {"refractive_index_at_long_wavelengths": 1.68, "electronic_permittivity": 2.84, "refractive_index_at_589_nm": 1.74, "refractive_index_at_589_nm_by_polarisation": {"along a": 1.74, "along b": 1.72, "along c": 1.75}, "birefringence_at_long_wavelengths": 0.019, "birefringence_at_589_nm": 0.028, "abbe_number": 16, "onset_of_direct_absorption_at_1_per_μm_eV": 3.43, "onset_above_band_gap_eV": 0.19, "onset_of_direct_absorption_at_10_per_μm_eV": 3.53, "direct_absorption_at_589_nm_per_μm": 0, "efficiency_of_an_ideal_solar_cell_0.5_μm_thick_by_direct_absorption_percent": 1.8}, "structure": {"cell": {"a": 7.765, "b": 10.97, "c": 7.827}, "sites": [["Na", "2a", 0, 0, 0], ["Na", "8m", 0.25, 0.25, 0.2424], ["Fe", "2d", 0, 0, 0.5], ["Cl", "4i", 0, 0.2488, 0], ["Cl", "4j", 0, 0.2223, 0.5], ["Cl", "8o", 0.2197, 0, 0.2845]], "relaxed_in": "r²SCAN+U+rVV10 (U = 2.5 eV on Fe)", "starting_structure": "a calculated one, made by putting other elements into a structure from the Materials Project or the Crystallography Open Database and relaxing it with the learned potential PET-OMat"}, "ground_state": {"method": "r²SCAN+U+rVV10", "program": "dft", "energy_above_hull_meV_per_atom": 9, "magnetic_order": "antiferromagnetic"}, "notes_on_the_results": {"notes": ["Every transition is moved up by 0.76 eV, which makes the least direct gap 3.25 eV, as in HSE06. That is also its band gap, to within 0.02 eV.", "The transition across r²SCAN+U+rVV10's least direct gap is forbidden or nearly so: its Kane energy 2|p|²/m is under 0.01 eV. No transition at that point up to 3.0 eV higher has a mean Kane energy of 1 eV.", "Some polarisation reaches 1 per μm at 3.35 eV, and at 3.44 eV all of them do, a spread of 0.10 eV. By axis, it is first reached at 3.44 eV along a, 3.42 eV along b and 3.35 eV along c. In between, the strongest absorption falls back to 0.85 per μm, at 3.42 eV.", "Up to 10 eV, the mean ε₂, smoothed by 0.1 eV, has peaks of 1.6 at 3.8 eV and 2.2 at 5.8 eV.", "The order of its spins splits polarisations that the given structure makes alike, so the spread of the onsets is unsure, and the birefringence may owe something to that order."]}, "run_times": {"this_property": ["HSE06 single point with band energies (28 atoms, 12 k-points, bands at 5 k-points, spin-polarised): 77 s on 32 vCPUs (Intel Xeon).", "r²SCAN+U+rVV10 single point with independent-particle optics (28 atoms, 64 k-points, 32-point k-mesh for the optics, 250 bands, k·p interpolation between the k-points, spin-polarised): 2.7 min on 16 vCPUs (Intel Xeon).", "r²SCAN+U+rVV10 single point with independent-particle optics (28 atoms, 64 k-points, 1 k-point for the optics, 58 empty bands, spin-polarised): 2.0 min on 16 vCPUs (Intel Xeon).", "Together these used 1.9 vCPU-hours."]}}